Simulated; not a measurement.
{"formula": "KCaF3", "space_group": "Pm-3m", "property": "elastic stiffness", "method": {"name": "r²SCAN, from the stresses under strains of about 1% with the atoms relaxed, at 0 K", "program": "dft", "known_error": "In our tests of r²SCAN on semiconductors and insulators without moments, the bulk modulus was typically 6% from the measured one (167 crystals), and the shear modulus 4%, mostly too high (57)."}, "notes": ["The constants are the independent ones, in Voigt's notation.", "The first three moduli are a polycrystal's, as Hill's means of Reuss's and Voigt's bounds, and they give the sound speeds and the Debye temperature. The hydrostatic bulk modulus is a single crystal's, in the limit of zero pressure. The minimum conductivity is Cahill's estimate of what vibrations alone would carry in the same solid fully disordered, at high temperature, and isn't the crystal's.", "An elastically stable crystal can still have unstable vibrations.", "The remaining notes are on the crystal's structure and ground state.", "A real form can lie above another if it is made at high pressure or temperature. DFT can also misrank two forms, as r²SCAN puts rutile above anatase, and hcp Co above bcc.", "The gap of a halide in r²SCAN is typically 25 to 35% too narrow, by our tests."], "caution": "The crystal's structure or ground state is in some doubt; see the notes after the results.", "structure": {"cell": {"a": 4.416}, "sites": [["K", "1a", 0, 0, 0], ["Ca", "1b", 0.5, 0.5, 0.5], ["F", "3c", 0, 0.5, 0.5]], "relaxed_in": "r²SCAN", "starting_structure": "a calculated one from the Materials Project"}, "values": {"bulk_modulus_GPa": 54.8, "shear_modulus_GPa": 28.0, "young_modulus_GPa": 71.9, "poisson_ratio": 0.28, "elastically_stable": true, "elastic_constants_GPa": {"C11": 126, "C12": 19.3, "C44": 17.7}, "density_g_per_cm3": 2.62, "hydrostatic_bulk_modulus_GPa": 54.8, "bulk_modulus_bounds_GPa": [54.8, 54.8], "shear_modulus_bounds_GPa": [24.2, 31.9], "universal_anisotropy_index": 1.6, "bulk_over_shear_modulus": 1.95, "young_moduli_along_x_y_z_GPa": [121, 121, 121], "linear_compressibilities_along_x_y_z_per_TPa": [6.08, 6.08, 6.08], "longitudinal_sound_speed_km_per_s": 5.93, "transverse_sound_speed_km_per_s": 3.27, "mean_sound_speed_km_per_s": 3.64, "debye_temperature_K": 420, "minimum_lattice_thermal_conductivity_W_per_m_K": 1.0}, "measured": ["Measured on KCaF3 (Pnma): density 2.67 g/cm³ (single crystal, laser host, lightly Yb-doped)."], "ground_state": {"method": "r²SCAN", "program": "dft", "energy_above_hull_meV_per_atom": 30, "magnetic_order": "none"}, "notes_on_the_results": {"notes": ["The remaining notes are on the crystal's structure and ground state.", "Another structure of this formula, one from the Materials Project in space group Pnma, lies 29 meV per atom below the crystal."]}, "run_times": {"this_property": ["r²SCAN relaxation in a fixed cell for the elastic constants, 2 runs (5 atoms, 256 k-points, 1 step): 6 to 7 s each on 4 vCPUs (AMD EPYC)."]}}